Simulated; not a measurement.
{"formula": "LiFe3O4", "space_group": "P-1", "property": "electric field gradients and quadrupole couplings", "method": {"name": "r²SCAN+U (U = 2.5 eV on Fe)", "program": "dft", "known_error": "In our tests on 74 crystals, none a known magnet or with a U, 83 quadrupole couplings lay typically 10% from the measured ones, but small ones can be far off, and in four salts with nearly degenerate d orbitals Fe's Mössbauer splittings were mostly 1.6 to 3 times too large."}, "notes": ["The gradients are for atoms at rest. Vzz is the tensor's principal value of largest size. A coupling is the size of eQVzz/h, for the isotope's tabulated quadrupole moment Q (Stone, IAEA, INDC(NDS)-0833, 2021). A site's number counts its element's sites in the structure's order.", "The gradients are those of the magnetic state, whose order, uneven filling of the orbitals or slight distortion can give a site a gradient or an asymmetry that the structure's symmetry forbids. Where it makes a site's atoms differ, the largest is given. An NQR line leaves out the hyperfine field of that order, which would split it.", "The remaining notes are on the crystal's structure and ground state.", "In our tests on oxides, the gap in r²SCAN with a U missed measured ones by 0.5 eV on average, and was about as often too wide as too narrow.", "r²SCAN+U can choose the wrong magnetic order, or give one to a crystal that really has none.", "With a U, an order of the d orbitals can distort a crystal far more than it really does."], "caution": "Some of these results are doubtful; see the notes after them.", "values": {"sites": {"Li": {"Vzz_1e21_V_per_m2": -0.084, "asymmetry": 0.99, "isotope": "7Li", "quadrupole_coupling_size_MHz": 0.082, "highest_NQR_line_MHz": 0.047}, "Fe1": {"Vzz_1e21_V_per_m2": -2.29, "asymmetry": 0.91}, "Fe2": {"Vzz_1e21_V_per_m2": 13.2, "asymmetry": 0.17}, "Fe3": {"Vzz_1e21_V_per_m2": 15.0, "asymmetry": 0.23}, "O1": {"Vzz_1e21_V_per_m2": -3.38, "asymmetry": 0.24, "isotope": "17O", "quadrupole_coupling_size_MHz": 2.1, "highest_NQR_line_MHz": 0.621}, "O2": {"Vzz_1e21_V_per_m2": 3.44, "asymmetry": 0.21, "isotope": "17O", "quadrupole_coupling_size_MHz": 2.13, "highest_NQR_line_MHz": 0.633}}}, "structure": {"cell": {"a": 3.033, "b": 5.122, "c": 5.125, "alpha": 107.19, "beta": 90.17, "gamma": 90.27}, "sites": [["Li", "1a", 0, 0, 0], ["Fe", "1e", 0.5, 0.5, 0], ["Fe", "1f", 0.5, 0, 0.5], ["Fe", "1g", 0, 0.5, 0.5], ["O", "2i", 0.0001, 0.262, 0.7768], ["O", "2i", 0.48, 0.7437, 0.7419]], "relaxed_in": "r²SCAN+U (U = 2.5 eV on Fe)", "starting_structure": "a calculated one from the Materials Project"}, "ground_state": {"method": "r²SCAN+U", "program": "dft", "energy_above_hull_meV_per_atom": 27, "magnetic_order": "antiferromagnetic"}, "notes_on_the_results": {"notes": ["Where the asymmetry is near 1, Vzz's sign and axis say little.", "The remaining notes are on the crystal's structure and ground state.", "The crystal's relaxation began in space group P2/m with 8 atoms in the primitive cell, and didn't keep that symmetry.", "The lowest calculated mixture of competing phases rests on the fitted energy of Fe, with which that metal's compounds are usually off by 0.1 eV for each of its atoms, and seldom by over 0.3. Alloys and other metal-rich compounds of Fe are left out in r²SCAN+U, and one of them might lower the mixture.", "In rougher runs, whose k-points may differ, another magnetic order lies only 1.5 meV per Fe above the one that is given, and has a gap in r²SCAN+U that is about 0.4 eV narrower.", "The electrons with a U may settle in several states, and this is the lowest that a search found in this cell."]}, "run_times": {"this_property": ["r²SCAN+U single point with electric field gradients (16 atoms, 294 k-points, spin-polarised): 26 s on 16 vCPUs (AMD EPYC)."]}}